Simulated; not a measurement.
{"formula": "Ba3FeRhO6", "space_group": "R-3c", "property": "band gap", "method": {"name": "HSE06, without phonons or spin–orbit coupling", "program": "dft", "known_error": "In our tests on 44 magnetic insulators of 3d metals, HSE06 missed the measured gap, mostly an edge of absorption, by 0.7 eV on average, and was usually too wide."}, "notes": ["Whether the gap is direct is judged in the zone of the magnetic cell, which is twice as large as the crystal's primitive cell and folds its bands.", "Excitations within a partly filled d shell can absorb light far below this gap.", "The remaining notes are on the crystal's structure and ground state.", "r²SCAN+U can choose the wrong magnetic order, or give one to a crystal that really has none."], "structure": {"cell": {"a": 10.123, "c": 11.187}, "sites": [["Ba", "18e", 0.3691, 0, 0.25], ["Fe", "6a", 0, 0, 0.25], ["Rh", "6b", 0, 0, 0], ["O", "36f", 0.0187, 0.1611, 0.3774]], "relaxed_in": "r²SCAN+U (U = 2.5 eV on Fe)", "starting_structure": "a guess, made by putting other elements into another crystal's structure, and relaxing or resizing it with learned potentials"}, "values": {"band_gap_eV": 3.0, "gap_type": "direct", "least_direct_gap_eV": 3.0, "sizes_of_the_largest_moments_within_atomic_spheres_μB": {"Fe": 4.02, "O": 0.12}}, "ground_state": {"method": "r²SCAN+U", "program": "dft", "energy_above_hull_meV_per_atom": 0, "band_gap_eV": 1.8, "magnetic_order": "antiferromagnetic"}, "run_times": {"this_property": ["HSE06 single point with band energies (44 atoms, 12 k-points, bands at 9 k-points, spin-polarised): 3.0 min on 32 vCPUs (AMD EPYC)."]}}